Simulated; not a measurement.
{"formula": "Zr6FeCo5", "space_group": "Cmmm", "property": "plasma frequency and Fermi velocity", "method": {"name": "r²SCAN", "program": "The DFT code and BoltzTraP2 26.3.1", "known_error": "In our tests on 28 metals, its plasma frequencies missed the measured ones by 13% in the median and were mostly too high, most of all in the magnets Fe and FeSn, at 1.7 and 2.6 times the measured."}, "notes": ["BoltzTraP2 interpolated the bands from 9255 irreducible k-points. The sums over the Fermi surface are at 300 K, without spin–orbit coupling. The plasma frequency is Drude's, unscreened. All electrons are taken to have one mean free path λ, which isn't calculated. Correlations that make electrons heavier are left out.", "These are the figures of the magnetic order that is given, and can change much with that order.", "The remaining notes are on the crystal's structure and ground state.", "r²SCAN puts the magnetic metals Cr, Fe and Co too low in energy beside many of their compounds, so one that has been made can seem unstable, most of all where that element is among its competing phases.", "r²SCAN can give a metal moments that are too large, or that the real one lacks, and can choose the wrong order."], "structure": {"cell": {"a": 4.537, "b": 13.609, "c": 6.404}, "sites": [["Zr", "4k", 0, 0, 0.2484], ["Zr", "8n", 0, 0.3344, 0.2493], ["Fe", "2b", 0.5, 0, 0], ["Co", "2c", 0.5, 0, 0.5], ["Co", "4i", 0, 0.1674, 0], ["Co", "4j", 0, 0.1665, 0.5]], "relaxed_in": "r²SCAN", "starting_structure": "a calculated one from the Alexandria database"}, "values": {"plasma_frequency_eV": 4.24, "rms_fermi_velocity_1e5_m_per_s": 4.63, "resistivity_times_mean_free_path_1e-16_ohm_m2": 13.7, "lowest_plasma_frequency_eV": 4.19, "highest_plasma_frequency_eV": 4.33, "resistivity_times_mean_free_path_along_best_axis_1e-16_ohm_m2": 13.2, "resistivity_times_mean_free_path_along_worst_axis_1e-16_ohm_m2": 14.3, "spin_polarisation_of_current_percent": 36}, "ground_state": {"method": "r²SCAN", "program": "dft", "energy_above_hull_meV_per_atom": 13, "magnetic_order": "ferromagnetic"}, "notes_on_the_results": {"notes": ["The plasma frequency is 4.33 eV along a, 4.20 along c and 4.19 along b, with a root mean square of 4.24.", "The resistivity times λ is 13.2 × 10⁻¹⁶ Ω m² along a, 13.7 along c and 14.3 along b, with a harmonic mean of 13.7.", "The mean plasma frequency is 3.49 eV for the majority spin and 2.40 eV for the minority spin, which add in squares. In these sums the two spins have 0.41 and 0.12 states per eV and atom, with root-mean-square velocities of 4.35 and 5.48 × 10⁵ m/s. With one relaxation time, the current's spin polarisation is 36%, in favour of the majority spin."]}, "run_times": {"this_property": ["r²SCAN single point with band energies, 41 runs (12 atoms, 432 k-points, spin-polarised): from 24 s (bands at 192 k-points) to 2.0 min (bands at 441 k-points) on 16 vCPUs, summing to 32 min.", "BoltzTraP2, band interpolation and Boltzmann transport, 4 runs (12 atoms): from 8 s (18 bands, 192 irreducible k-points) to 19 s (18 bands, 1,222 irreducible k-points) on 4 vCPUs (Intel Xeon), summing to 52 s.", "BoltzTraP2, band interpolation and Boltzmann transport, 2 runs (12 atoms, 18 bands): 35 s (3,381 irreducible k-points) and 5.2 min (9,255 irreducible k-points) on 32 vCPUs.", "Together these used 12 vCPU-hours."]}}